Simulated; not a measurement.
{"formula": "GaAl3N4", "space_group": "P-43m", "property": "point defect", "of": {"defect": "O on N's site"}, "method": {"name": "HSE06 supercell at one k-point, with the atoms held where r²SCAN left them after a search in PBEsol, and corrected for its size", "program": "VASP 6.6.1, with our DFT code for the band gap and the permittivities, and pydefect 0.10.1 for the correction", "known_error": "Twenty donors' levels were 0.13 eV from measured ones on average, but the eight deeper than 0.1 eV were 0.3 off and the worst 1.2."}, "notes": ["Charges from +1 to −1 were calculated, in a supercell of 72 atoms whose images lie 9.8 Å apart. There, at one mean-value k-point, away from Γ, VASP relaxed nine defect structures with PBEsol, and then, with r²SCAN, the best at each charge that the defect held. A relaxation stops, often at its first step in the second functional, once it is predicted to gain under 4 meV more in the first or 8 meV in the second, and that gain is counted. One that runs out of steps may have up to 50 meV left. The size correction (after Kumagai and Oba) uses a static permittivity of 8.4.", "Only the nearest neighbours are listed, so longer bonds may be left out.", "The remaining notes are on the crystal's structure and ground state.", "The gap in r²SCAN is typically 20 to 30% too narrow, by our tests."], "caution": "Some of these results are doubtful; see the notes after them.", "values": {"host_band_gap_eV": 4.63, "stable_charges": [1, 0], "further_charges_may_be_stable": true, "transition_levels": [{"charges": "+1/0", "above_valence_band_eV": null, "below_conduction_band_eV": null}]}, "structure": {"cell": {"a": 4.401}, "sites": [["Ga", "1a", 0, 0, 0], ["Al", "3c", 0, 0.5, 0.5], ["N", "4e", 0.2555, 0.2555, 0.2555]], "relaxed_in": "r²SCAN", "starting_structure": "a calculated one from the Open Quantum Materials Database"}, "ground_state": {"method": "r²SCAN", "program": "our DFT code", "energy_above_hull_meV_per_atom": 20, "magnetic_order": "none"}, "notes_on_the_results": {"notes": ["VASP then ran HSE06 on two of the defect's structures and on the perfect cell, with the atoms held. Those are the states that were stable in r²SCAN or might become so, and the hybrid hasn't tested any other charge. The valence-band top is the perfect cell's highest level, moved by r²SCAN's step from its k-point to the true top, and the gap of 4.6 eV is HSE06's by our DFT code.", "As the Fermi level rises through the gap, the defect's charge goes from +1 to 0. (+1/0) isn't settled: at a charge of 0, the study in r²SCAN, with self-interaction taken out, traps its electron, and the hybrid binds it less than that study does, and by under 0.6 eV if at all, on a structure from that study. It isn't known whether the defect can turn negative.", "Counting from the valence-band top, the study from r²SCAN's energies, in the same gap, has (+1/0) at 4.07 eV. That study's energy at a charge of 0 isn't plain r²SCAN's, whose self-interaction tends to spread a carrier. The trapped electron's energy is taken from its orbital, as calculated in the same structure without that carrier. Not all of that study's levels are settled.", "At a charge of +1, it has 3 Al at 1.94 Å and 1 Ga at 2.07 Å, where N had 3 Al at 1.89 Å and 1 Ga at 1.95 Å.", "With self-interaction taken out, the study in r²SCAN traps an electron 0.56 eV from the conduction-band bottom, at a charge of 0. Methods can differ by half an eV or more on such a carrier, even on one structure.", "These further numbers aren't settled. A state at a charge of 0 isn't counted, since a carrier is bound less than in r²SCAN with its self-interaction taken out. If it is counted, then by HSE06's own states, at +1 and 0, (+1/0) lies 0.02 eV inside the conduction band.", "No starting structure put a second electron into the first one's distortion, so a state with two may lie lower than any here, which would deepen its level or add one.", "HSE06 often makes so wide a gap too narrow, by a few tenths of an eV or, in the widest, by over 2 eV, so levels may lie further from one edge or both than is given, and one just inside the true gap may be missed.", "The remaining notes are on the crystal's structure and ground state.", "Another structure of this formula, one from Alexandria in space group Pmn2_1, lies 18 meV per atom below the crystal."]}, "run_times": {"this_property": ["Our DFT code, r²SCAN single point (8 atoms, 5×5×5 k-mesh): 5 s on 4 vCPUs (AMD EPYC).", "Our DFT code, HSE06 single point with band energies (8 atoms, 54 k-points, bands at 1 k-point): 8 s on 16 vCPUs (AMD EPYC).", "Our DFT code, r²SCAN single point with band energies (8 atoms, 256 k-points, bands at 4 k-points): 6 s on 4 vCPUs (AMD EPYC).", "Our DFT code, r²SCAN DFPT Γ-point phonons, permittivity and Born charges with their ground state (8 atoms, 5×5×5 k-mesh, further k-points of its own for the field's response): 20 s on 4 vCPUs (AMD EPYC).", "pydefect, finite-size charge corrections, 13 runs: 2 to 5 s each on 4 vCPUs (Intel Xeon), summing to 45 s.", "Its runs, timed or not, include those on the perfect crystal, and the semilocal search for the defect's structures."]}}